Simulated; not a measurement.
{"formula": "Pb2VO2(SeO3)2Cl", "space_group": "P2_1", "property": "relaxed structure and ground state", "method": {"name": "rVV10", "program": "VASP 6.6.1", "in_general": "The crystal is relaxed with density functional theory in VASP, a plane-wave PAW code, using rVV10, a nonlocal van der Waals functional, with spin. DFT starts from a learned potential's guess (PET-MAD or PET-OMat) where that lies near the starting structure, and from the starting structure too where the guess goes far. A few collinear magnetic orders are tried wherever a moment survives, and the relaxation keeps the starting symmetry unless such an order lowers it. All this is at 0 K, for perfectly ordered crystals, without zero-point energy, spin–orbit coupling or a Hubbard U. VASP gives the energies, forces and stresses, and our own optimiser moves the atoms and the cell, with the stress corrected for the finite cutoff.", "caveats": ["Spin–orbit coupling, which is left out, may narrow or close this gap. In our tests on 186 insulators with lead, pooled over methods from PBE and r²SCAN to hybrids and G₀W₀, it took 0.3 eV off the gap in the median, and up to 1.4."]}, "values": {"volume_Å3_per_atom": 16.06, "density_g_per_cm3": 5.81, "formation_energy_eV_per_atom": -1.481, "band_gap_eV": 1.37, "least_direct_gap_eV": 1.41, "magnetic_order": "none"}, "structure": {"cell": {"a": 8.391, "b": 5.367, "c": 10.717, "beta": 111.31}, "sites": [["Pb", "2a", 0.1776, 0, 0.1845], ["Pb", "2a", 0.2926, 0.4655, 0.5116], ["V", "2a", 0.3502, 0.4939, 0.9438], ["Se", "2a", 0.1276, 0.9797, 0.8054], ["Se", "2a", 0.4949, 0.4612, 0.2732], ["Cl", "2a", 0.1183, 0.9532, 0.4545], ["O", "2a", 0.0872, 0.4237, 0.2599], ["O", "2a", 0.1278, 0.2562, 0.892], ["O", "2a", 0.1844, 0.7566, 0.9436], ["O", "2a", 0.3253, 0.3854, 0.125], ["O", "2a", 0.33, 0.5395, 0.7856], ["O", "2a", 0.4252, 0.7313, 0.3272], ["O", "2a", 0.444, 0.2442, 0.3763], ["O", "2a", 0.4712, 0.1693, 0.963]], "relaxed_in": "rVV10", "starting_structure": "a measured one from the Crystallography Open Database", "before_relaxation": {"space_group": "P2_1", "cell": {"a": 8.333, "b": 5.317, "c": 10.71, "beta": 111.7}, "sites": [["Pb", "2a", 0.1767, 0, 0.1829], ["Pb", "2a", 0.2927, 0.458, 0.5025], ["V", "2a", 0.3467, 0.4774, 0.9432], ["Se", "2a", 0.125, 0.9668, 0.808], ["Se", "2a", 0.4919, 0.4532, 0.2748], ["Cl", "2a", 0.1195, 0.9442, 0.4466], ["O", "2a", 0.0885, 0.4186, 0.2591], ["O", "2a", 0.1312, 0.2324, 0.8981], ["O", "2a", 0.174, 0.7419, 0.9349], ["O", "2a", 0.3269, 0.3834, 0.1282], ["O", "2a", 0.3293, 0.5123, 0.7878], ["O", "2a", 0.424, 0.7131, 0.3324], ["O", "2a", 0.4433, 0.233, 0.3738], ["O", "2a", 0.4784, 0.1561, 0.9692]]}}, "measured": ["Measured at an unlisted temperature: a = 8.333 Å, b = 5.317 Å, c = 10.710 Å and β = 111.70° (Cao et al., Inorganic Chemistry, 2014; COD 4340646). The relaxed volume is 2.0% larger. In the measured cell, the relaxed fractional coordinates put every atom within 0.11 Å of its measured place."], "notes_on_the_results": {"notes": ["Relaxed Pb₂VO₂(SeO₃)₂Cl: space group P2_1, 28 atoms in the primitive cell, 16.06 Å³ per atom, 5.81 g/cm³", "Neighbours: Pb1 has 6 O at 2.54 to 2.91 Å and 1 Cl at 3.12 Å [1 more O at 3.16 Å]. Pb2 has 6 O at 2.54 to 2.96 Å and 2 Cl at 2.95 and 3.07 Å [1 more Cl at 3.60 Å]. V has 6 O (2 at 1.66 to 1.74 and 4 at 1.98 to 2.16 Å, the nearest two 105° apart) [VO₆ octahedron, uneven bonds, angles 73 to 105°]. Se1 and Se2 have 3 O at 1.71 to 1.83 Å [SeO₃ trigonal pyramid]. Cl has 3 Pb (1 at 2.95, 1 at 3.07 and 1 at 3.12 Å). O1 has 1 Se at 1.71 Å and 2 Pb at 2.62 and 2.63 Å. O2, O3 and O4 have 1 Se at 1.75 to 1.83 Å, 1 V at 1.98 to 2.16 Å (Se–O–V 116 to 118°) and 1 Pb at 2.61 to 2.91 Å. O5 has 1 V at 1.66 Å and 1 Pb at 2.87 Å (V–O–Pb 164°). O6 and O7 have 1 Se at 1.74 to 1.76 Å and 3 Pb at 2.54 to 2.96 Å. O8 has 2 V at 1.74 and 1.99 Å (146° apart). The shortest V–V distance is 3.57 Å.", "DFT ends in this structure both from the starting structure and from a learned potential's guess.", "Formation energy: −1.481 eV per atom, from fcc Pb (space group Fm-3m), bcc V (space group Im-3m), trigonal Se (space group P3_121), Cl₂ molecules and O₂ molecules.", "Magnetism: no moments survive from a start with parallel spins.", "Band gap (rVV10): 1.37 eV, indirect, from a point near k = (0, 0.33, 0.5) to Γ. The least direct gap is 1.41 eV, at the zone-boundary point k = (0, 0, 0.5). Spin–orbit coupling, which is left out, may narrow or close this gap. In our tests on 186 insulators with lead, pooled over methods from PBE and r²SCAN to hybrids and G₀W₀, it took 0.3 eV off the gap in the median, and up to 1.4. Here k is in the reciprocal axes of the conventional cell."]}, "run_times": {"this_calculation": ["The learned potential PET-OMat, first guess at the structure, which DFT may not use (28 atoms): 10 s on 4 vCPUs (Intel Xeon).", "VASP, rVV10 single point, 2 runs (28 atoms, 12 k-points, spin-polarised, light settings): 1.8 to 2.9 min each on 32 vCPUs.", "The learned potential PET-OMat, finite-difference Hessian to precondition DFT's relaxation, 3 runs (28 atoms): 14 to 16 s each on 4 vCPUs (AMD EPYC), summing to 46 s.", "VASP, rVV10 relaxation, 3 runs (28 atoms): from 7.8 min (9 k-points, 9 steps) to 10 min (12 k-points, 8 steps) on 32 vCPUs, summing to 27 min.", "VASP, rVV10 single point with band energies (28 atoms, 24 k-points, bands at 78 k-points): 9.6 min on 32 vCPUs (Intel Xeon).", "Together these used 22 vCPU-hours."]}}